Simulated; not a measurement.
{"formula": "ScNi4Si2", "space_group": "P4_2/mnm", "property": "plasma frequency and Fermi velocity", "method": {"name": "r²SCAN", "program": "The DFT code and BoltzTraP2 26.3.1", "known_error": "In our tests on 28 metals, its plasma frequencies missed the measured ones by 13% in the median and were mostly too high, most of all in the magnets Fe and FeSn, at 1.7 and 2.6 times the measured."}, "notes": ["BoltzTraP2 interpolated the bands from 756 irreducible k-points. The sums over the Fermi surface are at 300 K, without spin–orbit coupling. The plasma frequency is Drude's, unscreened. All electrons are taken to have one mean free path λ, which isn't calculated. Correlations that make electrons heavier are left out."], "values": {"plasma_frequency_eV": 3.47, "rms_fermi_velocity_1e5_m_per_s": 2.62, "resistivity_times_mean_free_path_1e-16_ohm_m2": 12.2, "lowest_plasma_frequency_eV": 2.99, "highest_plasma_frequency_eV": 4.29, "resistivity_times_mean_free_path_along_best_axis_1e-16_ohm_m2": 9.08, "resistivity_times_mean_free_path_along_worst_axis_1e-16_ohm_m2": 14.7}, "structure": {"cell": {"a": 6.98, "c": 3.586}, "sites": [["Sc", "2a", 0, 0, 0], ["Ni", "8i", 0.1634, 0.584, 0], ["Si", "4f", 0.2779, 0.2779, 0]], "relaxed_in": "r²SCAN", "starting_structure": "a calculated one from the Alexandria database"}, "ground_state": {"method": "r²SCAN", "program": "dft", "energy_above_hull_meV_per_atom": 41, "magnetic_order": "none"}, "notes_on_the_results": {"notes": ["The plasma frequency is 2.99 eV in the ab plane and 4.29 along c, with a root mean square of 3.47. On their own k-mesh, these sums have 0.84 states per eV and atom at the Fermi level.", "The resistivity times λ is 14.7 × 10⁻¹⁶ Ω m² in the ab plane and 9.08 along c, with a harmonic mean of 12.2."]}, "run_times": {"this_property": ["r²SCAN single point with band energies (14 atoms, 252 k-points, bands at 54 k-points): 30 s on 4 vCPUs (Intel Xeon).", "r²SCAN single point with band energies, 6 runs (14 atoms, 252 k-points): from 11 s (bands at 125 k-points) to 18 s (bands at 756 k-points) on 16 vCPUs (AMD EPYC), summing to 84 s.", "BoltzTraP2, band interpolation and Boltzmann transport, 4 runs (14 atoms, 10 bands): from 3 s (54 irreducible k-points) to 7 s (756 irreducible k-points) on 4 vCPUs (AMD EPYC), summing to 18 s.", "Together these used 26 vCPU-minutes."]}}